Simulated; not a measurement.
{"formula": "Au5Sb4", "space_group": "I4/m", "property": "plasma frequency and Fermi velocity", "method": {"name": "r²SCAN+rVV10", "program": "The DFT code and BoltzTraP2 26.3.1", "known_error": "In our tests on 28 metals, its plasma frequencies missed the measured ones by 13% in the median and were mostly too high, most of all in the magnets Fe and FeSn, at 1.7 and 2.6 times the measured."}, "notes": ["BoltzTraP2 interpolated the bands from 2684 irreducible k-points. The sums over the Fermi surface are at 300 K, without spin–orbit coupling. The plasma frequency is Drude's, unscreened. All electrons are taken to have one mean free path λ, which isn't calculated. Correlations that make electrons heavier are left out."], "structure": {"cell": {"a": 8.918, "c": 5.471}, "sites": [["Au", "2a", 0, 0, 0], ["Au", "8h", 0.2041, 0.4222, 0], ["Sb", "8h", 0.1275, 0.7188, 0]], "relaxed_in": "r²SCAN+rVV10", "starting_structure": "a calculated one from the Alexandria database"}, "values": {"plasma_frequency_eV": 5.47, "rms_fermi_velocity_1e5_m_per_s": 7.75, "resistivity_times_mean_free_path_1e-16_ohm_m2": 14.2, "lowest_plasma_frequency_eV": 4.01, "highest_plasma_frequency_eV": 7.59, "resistivity_times_mean_free_path_along_best_axis_1e-16_ohm_m2": 8.63, "resistivity_times_mean_free_path_along_worst_axis_1e-16_ohm_m2": 20.9}, "ground_state": {"method": "r²SCAN+rVV10", "program": "dft", "energy_above_hull_meV_per_atom": 113, "magnetic_order": "none"}, "notes_on_the_results": {"notes": ["The plasma frequency is 4.01 eV in the ab plane and 7.59 along c, with a root mean square of 5.47. On their own k-mesh, these sums have 0.46 states per eV and atom at the Fermi level.", "The resistivity times λ is 20.9 × 10⁻¹⁶ Ω m² in the ab plane and 8.63 along c, with a harmonic mean of 14.2.", "The remaining notes are on the crystal's structure and ground state.", "Another structure of this formula, one from OQMD in space group P2_1/c, lies 68 meV per atom below the crystal."]}, "run_times": {"this_property": ["r²SCAN+rVV10 single point with band energies, 11 runs (9 atoms, 256 k-points): from 5 s (bands at 56 k-points) to 40 s (bands at 320 k-points) on 16 vCPUs, summing to 3.7 min.", "BoltzTraP2, band interpolation and Boltzmann transport, 5 runs (9 atoms, 6 bands): from 7 s (168 irreducible k-points) to 52 s (2,684 irreducible k-points) on 4 vCPUs (AMD EPYC), summing to 92 s.", "Together these used 66 vCPU-minutes."]}}